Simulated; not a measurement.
{"material": "amorphous Si₉₂La₈ oxynitride with 65% N", "nominal_atomic_percent": {"La": 3.23, "N": 38.78, "O": 20.88, "Si": 37.11}, "how_its_cells_were_made": "The learned potential PET-MAD-S 1.6 cooled 6 melts of about 100 atoms (starting temperature 3500 to 4400 K) at 76 to 96 K/ps, with its pressure corrected to DFT's, to 45% of their starting temperature, and then to 300 K in a few ps. VASP, in r²SCAN+rVV10 without spin, then relaxed each glass's atoms and volume at 0 K. Springs kept the hot anions from pairing. So fast a quench leaves more disorder than a real glass has, and the composition may really crystallise or unmix.", "cell": "Number 1 of 6. One cell's values scatter about the glass's.", "atoms_in_the_cell": {"La": 3, "N": 39, "O": 20, "Si": 37}, "structure": {"method": "A learned potential's quench, last relaxed in r²SCAN+rVV10 by our DFT code.", "cubic_cell_side_angstrom": 10.554, "positions_angstrom": {"La": [[6.32, 7.13, 6.25], [8.78, 4.81, 0.04], [6.5, 7.7, 9.94]], "N": [[8.71, 9.46, 3.25], [7.07, 0.54, 6.81], [1.34, 0.57, 0.71], [10.28, 8.96, 1.04], [2.42, 9.25, 2.68], [4.99, 1.56, 5.32], [6.48, 1.63, 0.45], [7.99, 4.98, 5.96], [5.96, 3.37, 7.07], [4.92, 1.33, 8.37], [1.01, 4.89, 9.35], [3.5, 5.05, 7.72], [8.11, 7.14, 4.36], [8.29, 0.7, 9.31], [0.48, 0.27, 3.61], [0.31, 7.87, 4.19], [6.34, 5.68, 8.03], [3.64, 6.15, 10.28], [1.82, 8.35, 0.04], [9.86, 6.8, 9.81], [4.97, 3.82, 9.68], [4.48, 4.81, 1.9], [5.1, 10.53, 2.62], [1.83, 6.89, 8.13], [4.05, 1.69, 0.56], [3.06, 1.6, 3.82], [10.23, 2.47, 9.88], [7.79, 8.62, 8.05], [9.91, 5.19, 3.71], [1.72, 5.33, 3.05], [1.47, 5.48, 5.74], [0.82, 3.02, 4.57], [4.31, 4.34, 4.28], [9.11, 1.14, 1.59], [9.27, 9.42, 5.97], [7.0, 5.19, 3.24], [3.82, 7.29, 6.07], [0.7, 2.73, 2.12], [8.37, 3.64, 8.53]], "O": [[8.08, 7.31, 1.65], [4.38, 8.38, 1.02], [9.5, 1.41, 7.14], [2.26, 2.44, 9.42], [3.02, 10.47, 9.39], [2.0, 9.45, 5.5], [5.8, 2.59, 2.75], [2.87, 3.03, 6.17], [9.89, 6.96, 7.19], [7.64, 9.62, 0.74], [8.65, 1.21, 4.55], [4.2, 9.82, 6.99], [6.46, 5.6, 0.38], [0.67, 3.28, 7.37], [4.32, 9.4, 4.53], [4.23, 8.39, 9.05], [3.64, 7.07, 3.25], [5.88, 7.95, 3.0], [10.42, 9.12, 8.66], [5.97, 9.91, 9.19]], "Si": [[0.25, 6.31, 8.44], [3.4, 7.87, 10.36], [4.89, 5.06, 0.3], [8.35, 5.36, 4.44], [0.06, 1.72, 0.88], [4.26, 8.61, 2.71], [9.04, 2.07, 8.6], [2.65, 1.16, 10.35], [8.75, 8.83, 1.68], [1.41, 3.72, 6.0], [4.43, 0.49, 4.08], [0.56, 4.04, 3.21], [0.75, 6.19, 4.25], [2.7, 6.26, 6.73], [5.29, 1.38, 1.7], [5.19, 2.14, 9.86], [1.35, 9.31, 4.01], [5.06, 4.47, 8.07], [1.41, 9.48, 1.29], [2.59, 5.61, 9.05], [5.57, 4.17, 3.06], [7.37, 4.36, 7.34], [0.95, 3.25, 8.98], [9.4, 8.52, 7.5], [5.72, 1.69, 6.87], [1.4, 1.74, 3.55], [4.39, 10.13, 8.59], [3.43, 5.47, 3.11], [7.3, 10.25, 8.3], [9.34, 0.49, 3.24], [9.24, 8.43, 4.52], [7.09, 6.92, 2.95], [7.86, 0.69, 0.41], [8.64, 0.54, 6.05], [3.83, 2.79, 4.9], [3.48, 8.9, 5.89], [0.16, 8.27, 10.07]]}}, "density": {"method": "The volume that VASP's r²SCAN+rVV10 gave after the learned potential's quench.", "known_error": "It was 4% from the measured density (root mean square) in 45 oxide glasses and dense films.", "g_per_cm3": 3.28}, "thermal_conductivity": {"method": "Calculated by the harmonic theory of Allen and Feldman, in r²SCAN+rVV10 without spin, by our plane-wave PAW DFT code. That relaxed the cell's atoms again at its volume, to 0.003 eV/Å, and found its force constants by perturbation theory, at 500 eV and Γ. They were interpolated to 4×4×4 wavevectors, with the long-ranged forces of the Born charges. A mode's diffusivity sums its couplings to the others by the heat flux, and we gave that sum's delta function a Gaussian's standard deviation of 1.8 meV, which is four spacings of the lower half of the modes. The modes have Bose–Einstein statistics, and the structure is frozen at every temperature. Anharmonicity, the long free paths of sound waves, any electrons' heat and a film's interfaces are left out.", "known_error": "It usually reads low, and it failed its check on films. For about 55 bulk oxide glasses at room temperature, it gave a median 0.8 of the measured value, and 0.65 to 1.1 for eight in ten. About a quarter of those were measured as diffusivities, which we multiplied by our own heat capacities. For 19 oxide and nitride films the median was 0.8 too, but that range was 0.5 to 1.6, and it predicted the changes between one laboratory's films no better than assuming none. In–Zn and In–Ga–Zn oxides read 0.45 to 0.75, and no oxide of Hf or Zr could be checked. Other temperatures are nearly unchecked, and the cold values can be much lower still, as Si₃N₄'s was at 100 K.", "at_300_k_w_per_m_k": 1.12, "along_x_y_and_z_at_300_k_w_per_m_k": [1.04, 1.17, 1.14], "by_temperature_w_per_m_k": {"100 K": 0.402, "150 K": 0.654, "200 K": 0.852, "250 K": 1.0, "300 K": 1.12, "400 K": 1.27, "500 K": 1.37, "600 K": 1.43}}, "dielectric_response": {"method": "Perturbation theory in r²SCAN+rVV10 by our DFT code, on a shifted 2×2×2 mesh, with the ions' part from the harmonic modes at Γ. One soft mode can dominate that part in a cell.", "known_error": "These weren't themselves checked against measurements. In 356 oxide cells both constants were a median 2% above those of a method in VASP, whose static constant erred by about 25% against measured oxides. That one was 1.6 to 1.8 times too high for five of nine films with much La or Zr, and only 0.4 to 0.6 of the four highest measured constants, those of Nb₂O₅, SrTa₂O₆, LaLuO₃ and a bismuth borate.", "electronic_dielectric_constant": 3.66, "static_dielectric_constant": 8.75, "mean_born_charges_e": {"La": 3.89, "N": -2.37, "O": -2.0, "Si": 3.27}}, "run_times": ["r²SCAN+rVV10 relaxation, perturbation theory with a field and Allen–Feldman sums in our DFT code (99 atoms): 358 s on 16 vCPUs (AMD EPYC)."]}